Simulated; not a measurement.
{"formula": "Sb", "space_group": "R-3m", "property": "the elastic constants, and the bulk, shear and Young's moduli", "method": {"name": "small strains, starting from the crystal as relaxed in vdW-DF-cx", "program": "VASP 6.6.1", "run_in": "vdW-DF-cx", "as_run": ["VASP strained the relaxed crystal, in vdW-DF-cx."], "by_quantity": ["bulk modulus: vdW-DF-cx, Hill's mean"], "in_general": "The cell is strained slightly along each independent direction, its atoms are relaxed, and the elastic constants are read from the stresses, in the ground state's own method and magnetic order. The moduli are Hill's means for a dense polycrystal at 0 K. They say how a perfect crystal gives at first, and nothing of when it yields or breaks. Our DFT code, VASP or ABINIT gives the forces and stresses, and our own scripts fit the constants to them. Outside our DFT code they also relax the atoms, and they correct VASP's stress for its cutoff."}, "notes": ["VASP strained the relaxed crystal, in vdW-DF-cx."], "caution": "Some of these results are doubtful; see the notes after them.", "values": {"bulk_modulus_in_GPa": 43, "shear_modulus_in_GPa": 30, "Young's_modulus_in_GPa": 73}, "structure": {"cell": {"a": 4.336, "c": 11.153}, "sites": [["Sb", "6c", 0, 0, 0.2348]], "relaxed_in": "vdW-DF-cx", "starting_structure": "a measured one from the Crystallography Open Database"}, "notes_on_the_results": {"notes": ["Elastic constants in GPa (atoms relaxed under strains of about 1%, x along a and y in the plane of a and b): C₁₁ = 102, C₁₂ = 24.3, C₁₃ = 26.5, C₃₃ = 50.7, C₄₄ = 41.7, C₁₄ = −24.2.", "A polycrystal, by Hill's mean: bulk modulus 43.3 GPa, shear modulus 30.0 GPa, Young's modulus 73.2 GPa, Poisson's ratio 0.22. The crystal is so anisotropic that the mean is only a rough guide, since Reuss's and Voigt's bounds put the shear modulus between 23.8 and 36.3 GPa."]}, "run_times": {"this_calculation": ["The learned potential PET-OMat, finite-difference Hessian to precondition DFT's relaxation, 4 runs (2 atoms): 8 to 9 s each on 4 vCPUs (Intel Xeon), summing to 33 s.", "VASP, vdW-DF-cx relaxation in a fixed cell for the elastic constants, 4 runs (2 atoms, 19×19×19 k-mesh, 3 steps): 8.1 to 13 min each on 16 vCPUs, summing to 39 min.", "Together these used 10 vCPU-hours."]}}